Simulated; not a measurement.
{"formula": "Ag3BrCl3", "space_group": "P2_1/m", "property": "band gap", "method": {"name": "HSE06, without phonons or spin–orbit coupling", "program": "dft", "known_error": "In our tests HSE06 closed several narrow gaps, of up to 0.3 eV, and an optical one of 0.75 eV. A zero can also be false where the real crystal has a lower symmetry."}, "notes": ["The calculation keeps the crystal's symmetry, so it could miss a gap that needs orbitals or charges to order, or atoms to pair."], "caution": "The crystal's structure or ground state is in some doubt; see the notes after the results.", "structure": {"cell": {"a": 8.46, "b": 5.253, "c": 7.803, "beta": 113.76}, "sites": [["Ag", "2e", 0.1323, 0.25, 0.4451], ["Ag", "2e", 0.124, 0.25, -0.0545], ["Ag", "2e", 0.6186, 0.25, 0.1925], ["Br", "2e", 0.367, 0.25, 0.3038], ["Cl", "2e", 0.382, 0.25, 0.8071], ["Cl", "2e", 0.8916, 0.25, 0.5792], ["Cl", "2e", 0.8639, 0.25, 0.0774]], "relaxed_in": "r²SCAN+rVV10", "starting_structure": "a calculated one from the Alexandria database"}, "values": {"band_gap_eV": 0.0}, "ground_state": {"method": "r²SCAN+rVV10", "program": "dft", "energy_above_hull_meV_per_atom": 12, "band_gap_eV": 0.0, "magnetic_order": "none"}, "notes_on_the_results": {"notes": ["The remaining notes are on the crystal's structure and ground state.", "The crystal's relaxation moved far from the starting structure.", "Started from a learned potential's guess instead, DFT relaxes the crystal into another form, with space group P2_1/m and 22.91 Å³ per atom, which is 8 meV per atom lower, and which the energy above the hull doesn't count.", "By the formula's charges, there are holes on its Ag or its anions, which r²SCAN+rVV10 may spread too far. So the real crystal may have moments or a gap, as most other salts with such holes do in our calculations."]}, "run_times": {"this_property": ["HSE06 single point with band energies (14 atoms, 48 k-points, bands at 8 k-points): 48 s on 16 vCPUs (Intel Xeon).", "HSE06 single point (14 atoms, 48 k-points): 52 s on 16 vCPUs (Intel Xeon).", "Together these used 27 vCPU-minutes."]}}